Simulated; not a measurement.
{"formula": "MnCoPdGa", "space_group": "F-43m", "property": "Bader charges", "method": {"name": "r²SCAN, with Bader's analysis of the density", "program": "our DFT code", "known_error": "In our tests on over 100 crystals, our DFT code's and VASP's mean charges of an element differed by 0.01 e in the median, and by about 0.3 e at most, in perchlorates, where our DFT code's match a calculation with all the electrons."}, "notes": ["A Bader charge is not an oxidation state: in a salt it's usually smaller, and in an alloy it also counts how the atoms share the space.", "Our own script averages the atoms' charges, and gives any maximum of the density on a bond between two like atoms of a non-metal or metalloid to those atoms.", "Electrons between the atoms, as in an electride, count as an atom's unless the density has a maximum there.", "The remaining notes are on the crystal's structure and ground state.", "r²SCAN puts the magnetic metals Cr, Fe and Co too low in energy beside many of their compounds, so one that has been made can seem unstable, most of all where that element is among its competing phases.", "r²SCAN can give a metal moments that are too large, or that the real one lacks, and can choose the wrong order."], "values": {"mean_charges_e": {"Mn": 0.72, "Co": -0.14, "Pd": -0.9, "Ga": 0.32}, "mean_basin_volumes_Å3": {"Mn": 10.7, "Co": 12.7, "Pd": 17.2, "Ga": 12.4}}, "structure": {"cell": {"a": 5.965}, "sites": [["Mn", "4a", 0, 0, 0], ["Co", "4c", 0.25, 0.25, 0.25], ["Pd", "4d", 0.75, 0.75, 0.75], ["Ga", "4b", 0.5, 0.5, 0.5]], "relaxed_in": "r²SCAN", "starting_structure": "a calculated one from the Open Quantum Materials Database"}, "ground_state": {"method": "r²SCAN", "program": "our DFT code", "energy_above_hull_meV_per_atom": 16, "magnetic_order": "ferromagnetic"}, "run_times": {"this_property": ["Our DFT code, r²SCAN single point with Bader charges (4 atoms, 16×16×16 k-mesh, spin-polarised): 60 s on 4 vCPUs (AMD EPYC)."]}}